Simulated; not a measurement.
{"formula": "KNiPO4·H2O", "space_group": "Pmn2_1", "property": "surface energy and band edges", "of": {"face": "(0 1 0)", "termination": "K, with O at 0.51 Å beneath it as cut"}, "method": {"name": "r²SCAN+U (U = 2.4 eV on Ni) on a slab, with HSE06 for the band edges that are marked so", "program": "dft", "known_error": "Magnets with a gap are untested, and on ten faces of other crystals ionisation energies were on average 0.8 eV too low in r²SCAN and 0.4 eV off in HSE06, and up to 1.7 and 1.1 too low. No slab in those tests had a U."}, "notes": ["The slab was started in the crystal's magnetic order, and no other was tried at the face.", "The band edges are the crystal's own, and leave out the face's states in the gap.", "The moments are sizes, for each element's outermost atoms, however deep those lie. Each is within a sphere whose radius is about 0.4 of its atom's shortest bond, so a change in that bond at the face changes the value by that alone.", "The cut breaks 22.9 K–O (2.67 to 3.05 Å) bonds per nm², for the two new faces together.", "With a U, the d or f electrons at a face may have several states, and no other was sought.", "The slab is bare and stoichiometric. A learned potential (PET-OMat) chose its cut and starting positions, from which r²SCAN+U relaxed it, with its middle held. A reconstruction may have been missed.", "The remaining notes are on the crystal's structure and ground state.", "In our tests on oxides of divalent Mn or Ni, the gap in r²SCAN with a U was mostly too narrow, by up to 1.8 eV.", "r²SCAN+U can choose the wrong magnetic order, or give one to a crystal that really has none."], "structure": {"cell": {"a": 5.544, "b": 8.208, "c": 4.723}, "sites": [["K", "2a", 0, 0.0459, 0], ["Ni", "2a", 0, 0.4837, 0.1341], ["H", "4b", 0.1403, 0.308, 0.5515], ["P", "2a", 0, 0.7104, 0.5596], ["O", "2a", 0, 0.2911, 0.4296], ["O", "2a", 0, 0.6814, 0.8792], ["O", "2a", 0, 0.8916, 0.4966], ["O", "4b", 0.2221, 0.6243, 0.4155]], "relaxed_in": "r²SCAN+U (U = 2.4 eV on Ni)", "starting_structure": "a calculated one from the Materials Project", "slab": {"atoms": 120, "thickness_A": 24.6, "surface_cell": {"a": 4.72, "b": 11.09, "gamma": 90.0}}}, "values": {"surface_energy_J_per_m2": 0.45, "ionisation_energy_eV": 4.73, "electron_affinity_eV": 0.48, "ionisation_energy_hse06_eV": 5.48, "electron_affinity_hse06_eV": -0.05, "filled_surface_states_above_valence_top_eV": 0.19, "tensile_surface_stress_averaged_over_directions_N_per_m": 0.5, "outer_atoms_move_out_from_slab_middle_A": {"K": -0.31}, "moment_within_spheres_of_topmost_atoms_μB": {"Ni": 1.71}, "their_moment_within_spheres_in_the_crystal_μB": {"Ni": 1.72}}, "ground_state": {"method": "r²SCAN+U", "program": "dft", "energy_above_hull_meV_per_atom": 0, "magnetic_order": "antiferromagnetic"}, "run_times": {"this_property": ["The learned potential PET-OMat, first guess at the structure, which DFT may not use (40 atoms): 16 s on 4 vCPUs (AMD EPYC).", "The learned potential PET-OMat, screening and relaxations of candidate slabs, 4 runs: from 2.9 min (at most 96 atoms, 1 face) to 14 min (at most 200 atoms, 9 faces) on 16 vCPUs, summing to 26 min.", "r²SCAN+U relaxation in a fixed cell, 8 runs (spin-polarised, cell with vacuum): from 61 s (80 atoms, 4 k-points, 8 steps) to 5.7 min (120 atoms, 8 k-points, 8 steps) on 16 vCPUs, summing to 20 min.", "r²SCAN+U single point, 15 runs (spin-polarised): from 22 s (40 atoms, 30 k-points) to 3.3 min (120 atoms, 15 k-points, cell with vacuum) on 16 vCPUs, summing to 21 min.", "r²SCAN+U single point with band energies, 6 runs (spin-polarised): from 10 s (40 atoms, 16 k-points, bands at 1 k-point) to 8.2 min (120 atoms, 10 k-points, bands at 18 k-points, cell with vacuum) on 16 vCPUs, summing to 24 min.", "HSE06 single point with band energies (40 atoms, 16 k-points, bands at 2 k-points, spin-polarised): 2.2 min on 16 vCPUs (AMD EPYC).", "HSE06 single point, 4 runs (80 atoms, spin-polarised, cell with vacuum): from 3.5 min to 8.3 min (both of those: 6 k-points) on 16 vCPUs, summing to 24 min.", "Together these used 31 vCPU-hours.", "These runs were for 4 cuts of its faces together."]}}